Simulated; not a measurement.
{"reaction": "[Al(H₂O)₆]³⁺ + C₆H₅O₇³⁻ ⇌ [Al(C₆H₅O₇)(H₂O)₃] + 3 H₂O", "what": "Binding of C₆H₅O₇³⁻, to give Al(III) with 1 × citrate, at a net charge of 0", "ligand": {"name": "citrate", "as_a_neutral_molecule": "C₆H₈O₇", "SMILES_without_its_movable_protons,_and_with_its_donors_numbered": "[O-:1]C(CC([O-:4])=[O:5])(CC([O-:6])=[O:7])C([O-:2])=[O:3]"}, "about": "An equilibrium in water at 25 °C and infinite dilution, of the sort that decides what wet etches, cleans and polishes dissolve and keep in solution. A complex here has one central atom, and is given in its lowest form found, with whatever number of bound waters that has. Ions and ligands are crossed to fill series, so many of these species would really precipitate, polymerise or react further, or form too slowly to be seen, and none of that is considered.", "series": ["Binding of C₆H₅O₇³⁻, to give M(III) with 1 × citrate, at a net charge of 0", "Binding of L, with a charge of −3, to give Al(III) with 1 × L, at a net charge of 0", "Binding of C₆H₅O₇³⁻, to give Al(III) with n × citrate, at a net charge of +3 − 3n"], "method": {"solvent": "There are two models of the water, both inside a continuum. The fuller one gives each solute 12 explicit outer waters, beyond any that are bound to its centre. The other has no outer waters. The continuum has no hydrogen bonds, and hydrates small or highly charged ions too weakly, so without outer waters a reaction that neutralises charge is often too favourable by many powers of ten.", "structures": "The learned potential OrbMol-v2, with a cheap continuum and corrections from DFT, searched the number of bound waters, the donors, the protons' places, the shape and the conformation. The lowest forms were then relaxed in B3LYP-D4 by PySCF, in C-PCM water with SMD's radii, with def2-SVP on H to F, def2-TZVP on heavier atoms (less the main groups' f functions), and diffuse functions on N, chalcogens and halogens. They were ranked by their free energy in ωB97M-V, the main method, less 8 kJ/mol for each bound water, which is our estimate of its gain from outer waters. The lowest was given outer waters, as were any close second and any likely form with one or two more bound waters, which may last only among outer ones. The lowest of those was then taken, by that method and the potential's vibrations, or by DFT's own where those were in doubt. It's used in every method. The model with no outer waters uses the form from which that cluster was begun, which needn't be its own lowest. Except under its clusters, a species is described below as it is with no outer waters.", "outer_waters": "The learned potential searched about 250 arrangements of the outer waters on that form, and B3LYP-D4 relaxed the whole of the likeliest cluster in which the solute keeps its protons and ligands. Its vibrations are from one-sided differences of DFT's forces, less the potential's estimate of their anharmonic error. A solute X has the chemical potential of X(H₂O)₁₂, less that of (H₂O)₁₂ at a twelfth of the liquid's concentration. One minimum so stands for the liquid's many arrangements. Bound waters may come off as it relaxes, which leaves more than 12 outer ones, and those further ones are subtracted at water's own chemical potential. The solute's conformation isn't searched again among the waters, so it may keep an inner hydrogen bond that they would really open. A free ligand, or an ion with only water's ligands, usually has the mean of two or three independent searches. Any CCSD(T) value with outer waters is ωB97M-V's, plus what CCSD(T) changes in the reaction without them, in which each proton is for this counted as H₃O⁺ less H₂O. There is none if a species has another form among the waters.", "free_energies": "All methods share the terms for nuclear motion: a rigid rotor with B3LYP-D4's unscaled harmonic vibrations, from differences of its forces, with Grimme's free-rotor entropy for modes under about 100 cm⁻¹. Small imaginary wavenumbers, which waters' nearly free turns often give, count as real. The terms include the spin's multiplicity and the symmetry number, which for a complex and its clusters is that of its donors on the nearest ideal polyhedron, halved if it's chiral and its ligand isn't. A linear complex has the whole molecule's, if that is larger. Other forms, conformers and orbital degeneracy aren't counted. Solutes are at 1 mol/L, and water is the pure liquid.", "energies": "Final energies are single points by PySCF, in the def2-TZVPD basis with density fitting, in SMD's continuum of water at 25 °C, with SMD18's radii for Br and I and at least 2 Å for each metal. Elements past Kr have def2's scalar-relativistic core potentials, and there is no other relativity, no spin–orbit coupling and no counterpoise correction. The second continuum is C-PCM, with 1.2 times the van der Waals radii (1.32 Å for H, and at least 2.4 Å for metals) and no surface tensions. The values in a vacuum are on the same structures. There most ions with two or more negative charges don't bind their last electrons, which only the basis holds in.", "water": "With outer waters, a water molecule's chemical potential is the step from (H₂O)₁₂ to (H₂O)₁₃, by the means of about 16 searches of each. Without them, it's that of one molecule in the continuum, at 55.34 mol/L.", "properties": "Charges, spins and Wiberg's bond orders are of ωB97M-V's orbitals in SMD, in intrinsic atomic orbitals that are built on the free atoms' Hartree–Fock orbitals. The frontier levels are that calculation's too, where the lowest empty one is often a diffuse state, and the dipole is about the centre of mass.", "tests": "Of 464 species that were searched again with twice the starts, 13 came out over 14 kJ/mol lower with outer waters, which is 2.5 powers of ten in a constant, and 13 as much higher. The largest fall was 25 kJ/mol. Of 925 searches of outer waters on ions that had several, 1 ended over 25 kJ/mol above their middle one, or the lower of two. Such a stray is left out, but wouldn't be noticed in a complex with a ligand, which nearly always has only one. In 189 reactions with no outer waters, ωB97M-V/def2-QZVPPD was 2.9 kJ/mol from the main method on average (4.2% of their free energies' mean size). In 189 reactions with no outer waters, ωB97M-V by Psi4 was 0.9 kJ/mol from the main method on average (1.3% of their free energies' mean size).", "runs": "The runs below include those on rival forms, whose warnings needn't apply to the forms that are used."}, "results": [{"model": "with 12 outer waters", "equation": "[Al(H₂O)₆]³⁺ + C₆H₅O₇³⁻ ⇌ [Al(C₆H₅O₇)(H₂O)₃] + 3 H₂O", "known_error": "Against 553 binding constants that were measured, or follow from measured constants, ωB97M-V's values with 12 outer waters were 2.5 powers of ten off on average (50% of their mean size), with a mean error of +1.8. The other methods' average misses were: PBE0-D3(BJ) 3.3, r²SCAN-D4 2.9, CCSD(T) 2.5 (on 131). Between like-charged cases that differ only in the ion or the ligand, the 2741 changes were off by 67% of their measured mean size, and 92% of the 1754 of a power of ten or more had the right sign. Within one oxidation state, the 2708 changes were off by 67% of their measured mean size, and 92% of the 1736 of a power of ten or more had the right sign. The check of ωB97M-V, whose marks were 2 powers of ten, 50% and 85%, was missed. For the 80 with a ligand that we class, like this one, as binding by three or more donors, the mean error was +6.2, with a standard deviation of 4.0. For the 7 with this case's charges, the mean error was +5.8, with a standard deviation of 2.9. For the 10 with this ion, the mean error was +3.8, with a standard deviation of 4.7. For the 14 with this ligand, the mean error was +4.2, with a standard deviation of 1.5.", "scatter": "Independent searches of one solute's outer waters scatter by about 6 kJ/mol, which here is a standard deviation of about 1.3 in the value.", "log₁₀ K of binding": {"ωB97M-V": 14.0, "PBE0-D3(BJ)": 17.7, "r²SCAN-D4": 16.4}, "agreement": "The 3 methods agree in sign, and span 3.7, or 26% of ωB97M-V's value. They share the structures and the model of the water, whose errors aren't in that spread."}, {"model": "with no outer waters", "equation": "[Al(H₂O)₆]³⁺ + C₆H₅O₇³⁻ ⇌ [Al(C₆H₅O₇)(H₂O)₃] + 3 H₂O", "known_error": "Against 553 binding constants that were measured, or follow from measured constants, ωB97M-V's values with no outer waters were 9.3 powers of ten off on average (185% of their mean size), with a mean error of +9.3. The other methods' average misses were: PBE0-D3(BJ) 10.0, r²SCAN-D4 10.1, LC-ωPBE-D3(BJ) 10.4, CCSD(T) 9.1 (on 188). Between like-charged cases that differ only in the ion or the ligand, the 2741 changes were off by 121% of their measured mean size, and 93% of the 1754 of a power of ten or more had the right sign. Within one oxidation state, the 2708 changes were off by 120% of their measured mean size, and 93% of the 1736 of a power of ten or more had the right sign. The check of ωB97M-V, whose marks were 2 powers of ten, 50% and 85%, was missed. For the 80 with a ligand that we class, like this one, as binding by three or more donors, the mean error was +16.8, with a standard deviation of 9.9. For the 7 with this case's charges, the mean error was +27.5, with a standard deviation of 6.1. For the 10 with this ion, the mean error was +20.4, with a standard deviation of 11.9. For the 14 with this ligand, the mean error was +14.1, with a standard deviation of 5.5.", "log₁₀ K of binding": {"ωB97M-V": 35.5, "PBE0-D3(BJ)": 36.7, "r²SCAN-D4": 35.1, "LC-ωPBE-D3(BJ)": 37.2}, "agreement": "The 4 methods agree in sign, and span 2.1, or 6% of ωB97M-V's value. They share the structures and the model of the water, whose errors aren't in that spread.", "in_another_continuum": {"ωB97M-V in C-PCM": 54.0}}], "free_energy's_parts_kJ_per_mol": {"ωB97M-V energy in a vacuum": -3375.0, "ωB97M-V SMD solvation": 3214.4, "B3LYP-D4 nuclear motion, with spin and symmetry": -42.0, "total with no outer waters": -202.5, "ωB97M-V change to the model with outer waters": 122.4, "total with 12 outer waters": -80.2}, "species": [{"species": "[Al(H₂O)₆]³⁺", "spin": "singlet", "coordination_number": 6, "shape": "octahedral", "bonds_to_the_centre": [{"donor": "H₂O", "B3LYP-D4_lengths_Å": [1.901, 1.901, 1.902, 1.902, 1.902, 1.903], "ωB97M-V_bond_orders": [0.38, 0.38, 0.38, 0.38, 0.37, 0.38]}], "ωB97M-V_charges_e": {"Al": 1.6, "H₂O, on average": 0.23}, "most_positive_proton": {"on": "O", "ωB97M-V_charge_e": 0.462, "B3LYP-D4_bond_length_Å": 0.973}, "ωB97M-V_levels_eV": {"highest filled": -13.354, "lowest empty": 0.156}, "ωB97M-V_dipole_D": 2.11, "ωB97M-V_SMD_solvation_energy_kJ_per_mol": -1971.8, "B3LYP-D4_zero_point_energy_kJ_per_mol": 400.5, "B3LYP-D4_symmetric_stretch_of_the_bonds_to_the_centre_cm⁻¹": 475, "symmetry_number": 24, "searched": {"relaxations by the learned potential": 264, "constitutions ranked by DFT": 7, "forms that DFT began to relax": 2}, "its_clusters_with_outer_waters": [{"hydrogen_bonds_given_to_the_outer_waters": 12, "hydrogen_bonds_taken_from_them": 1, "ωB97M-V_charge_on_them_e": 1.05, "B3LYP-D4_bonds_to_the_centre_Å": {"H₂O": [1.897, 1.899, 1.904, 1.906, 1.91, 1.936]}, "ωB97M-V_chemical_potential_less_that_with_no_outer_waters_kJ_per_mol": -100.9}, {"hydrogen_bonds_given_to_the_outer_waters": 12, "hydrogen_bonds_taken_from_them": 1, "ωB97M-V_charge_on_them_e": 1.06, "B3LYP-D4_bonds_to_the_centre_Å": {"H₂O": [1.897, 1.903, 1.908, 1.912, 1.913, 1.917]}, "ωB97M-V_chemical_potential_less_that_with_no_outer_waters_kJ_per_mol": -102.1}, {"hydrogen_bonds_given_to_the_outer_waters": 12, "hydrogen_bonds_taken_from_them": 1, "ωB97M-V_charge_on_them_e": 1.04, "B3LYP-D4_bonds_to_the_centre_Å": {"H₂O": [1.903, 1.906, 1.907, 1.907, 1.916, 1.925]}, "ωB97M-V_chemical_potential_less_that_with_no_outer_waters_kJ_per_mol": -100.4}]}, {"species": "C₆H₅O₇³⁻", "spin": "singlet", "the_ligands'_movable_protons_are_on": {"alcohol O": 1}, "most_positive_proton": {"on": "O", "ωB97M-V_charge_e": 0.385, "B3LYP-D4_bond_length_Å": 0.98}, "ωB97M-V_most_negative_donor's_charge_e": -0.79, "ωB97M-V_levels_eV": {"highest filled": -9.117, "lowest empty": 1.081}, "ωB97M-V_dipole_D": 4.81, "ωB97M-V_SMD_solvation_energy_kJ_per_mol": -1658.4, "B3LYP-D4_zero_point_energy_kJ_per_mol": 300.8, "symmetry_number": 1, "searched": {"relaxations by the learned potential": 264, "constitutions ranked by DFT": 3, "forms that DFT began to relax": 4}, "its_clusters_with_outer_waters": [{"hydrogen_bonds_given_to_the_outer_waters": 0, "hydrogen_bonds_taken_from_them": 10, "ωB97M-V_charge_on_them_e": -0.82, "ωB97M-V_chemical_potential_less_that_with_no_outer_waters_kJ_per_mol": -39.9}, {"hydrogen_bonds_given_to_the_outer_waters": 0, "hydrogen_bonds_taken_from_them": 12, "ωB97M-V_charge_on_them_e": -0.9, "ωB97M-V_chemical_potential_less_that_with_no_outer_waters_kJ_per_mol": -43.4}, {"hydrogen_bonds_given_to_the_outer_waters": 0, "hydrogen_bonds_taken_from_them": 12, "ωB97M-V_charge_on_them_e": -0.86, "ωB97M-V_chemical_potential_less_that_with_no_outer_waters_kJ_per_mol": -43.7}]}, {"species": "[Al(C₆H₅O₇)(H₂O)₃]", "spin": "singlet", "coordination_number": 6, "shape": "octahedral", "opposite_each_other": ["H₂O and alcohol O of C₆H₅O₇", "H₂O and carboxyl O (like atom 2) of C₆H₅O₇", "H₂O and carboxyl O (like atom 4) of C₆H₅O₇"], "bonds_to_the_centre": [{"donor": "alcohol O of C₆H₅O₇", "B3LYP-D4_lengths_Å": [1.819], "ωB97M-V_bond_orders": [0.46]}, {"donor": "carboxyl O (like atom 4) of C₆H₅O₇", "B3LYP-D4_lengths_Å": [1.873], "ωB97M-V_bond_orders": [0.43]}, {"donor": "carboxyl O (like atom 2) of C₆H₅O₇", "B3LYP-D4_lengths_Å": [1.89], "ωB97M-V_bond_orders": [0.41]}, {"donor": "H₂O", "B3LYP-D4_lengths_Å": [1.932, 1.946, 1.963], "ωB97M-V_bond_orders": [0.35, 0.34, 0.33]}], "ωB97M-V_charges_e": {"Al": 1.47, "C₆H₅O₇": -2.11, "H₂O, on average": 0.21}, "the_ligands'_movable_protons_are_on": {"carboxyl O (like atom 4)": 1}, "most_positive_proton": {"on": "O", "ωB97M-V_charge_e": 0.452, "B3LYP-D4_bond_length_Å": 0.972}, "ωB97M-V_levels_eV": {"highest filled": -9.744, "lowest empty": 0.502}, "ωB97M-V_dipole_D": 25.64, "ωB97M-V_SMD_solvation_energy_kJ_per_mol": -323.4, "B3LYP-D4_zero_point_energy_kJ_per_mol": 513.5, "symmetry_number": 0.5, "searched": {"relaxations by the learned potential": 924, "constitutions ranked by DFT": 96, "forms that DFT began to relax": 12}, "B3LYP-D4_harmonic_wavenumbers_cm⁻¹": "54 63 81 88 108 113 141 153 163 166 196 211 212 218 234 258 286 289 304 322 340 360 364 383 412 420 438 470 492 507 535 557 561 630 664 676 688 694 726 734 791 816 864 905 917 931 966 977 1064 1103 1155 1243 1251 1295 1320 1337 1368 1384 1403 1405 1520 1569 1579 1595 1641 1690 1738 2698 3055 3056 3117 3153 3734 3737 3740 3803 3808 3814", "B3LYP-D4_atoms_Å": "Al 0.000 0.000 0.000; O -1.343 0.753 -0.969; C -2.572 0.241 -0.479; C -2.808 -1.173 -1.056; C -1.654 -2.163 -0.905; O -0.507 -1.739 -0.478; O -1.840 -3.346 -1.214; C -3.720 1.195 -0.853; C -3.732 1.630 -2.309; O -4.764 1.892 -2.910; O -2.553 1.768 -2.893; C -2.435 0.131 1.064; O -1.203 0.060 1.457; O -3.413 0.082 1.810; H -3.708 -1.629 -0.617; H -2.997 -1.085 -2.139; H -3.616 2.124 -0.266; H -4.695 0.757 -0.610; O 0.782 1.686 0.631; O 1.380 -0.840 1.059; O 1.238 0.161 -1.493; H 1.602 -1.772 0.894; H 0.212 2.259 1.172; H 2.011 -0.427 -1.537; H 0.848 0.182 -2.384; H 2.201 -0.376 1.291; H 1.232 2.261 -0.011; H -1.840 1.436 -2.234", "its_clusters_with_outer_waters": [{"hydrogen_bonds_given_to_the_outer_waters": 7, "hydrogen_bonds_taken_from_them": 7, "ωB97M-V_charge_on_them_e": 0.28, "B3LYP-D4_bonds_to_the_centre_Å": {"alcohol O of C₆H₅O₇": [1.863], "carboxyl O (like atom 4) of C₆H₅O₇": [1.902], "carboxyl O (like atom 2) of C₆H₅O₇": [1.926], "H₂O": [1.885, 1.92, 1.941]}, "ωB97M-V_chemical_potential_less_that_with_no_outer_waters_kJ_per_mol": -48.2}], "the_first_cluster's_B3LYP-D4_atoms_Å": "Al 0.000 0.000 0.000; O -1.484 0.779 -0.812; C -2.650 0.438 -0.095; C -3.083 -1.001 -0.456; C -2.002 -2.068 -0.350; O -0.775 -1.723 -0.217; O -2.346 -3.266 -0.419; C -3.799 1.444 -0.345; C -4.178 1.594 -1.807; O -5.026 0.893 -2.342; O -3.569 2.539 -2.510; C -2.272 0.478 1.411; O -1.012 0.272 1.616; O -3.099 0.678 2.304; H -3.944 -1.317 0.150; H -3.415 -1.013 -1.506; H -3.508 2.419 0.067; H -4.690 1.095 0.190; O 0.916 1.650 0.357; O 1.429 -0.866 0.873; O 0.908 -0.172 -1.706; H 1.570 -1.848 0.821; H 0.413 2.423 0.764; H 1.477 -0.996 -1.830; H 0.264 -0.142 -2.475; H 1.907 -0.482 1.666; H 1.488 2.013 -0.359; H -2.810 2.989 -2.005; O -1.428 2.426 -4.733; H -0.768 2.970 -4.246; H -2.269 2.598 -4.276; O 1.862 -3.463 0.453; H 1.066 -4.060 0.371; H 2.530 -3.957 0.951; O 2.333 -2.360 -2.016; H 3.279 -2.192 -2.147; H 2.266 -2.826 -1.147; O -1.132 0.018 -3.367; H -1.171 0.821 -3.937; H -1.497 0.322 -2.498; O 2.259 2.238 -1.952; H 3.222 2.266 -2.064; H 1.989 1.306 -2.106; O 0.150 0.960 3.975; H -0.137 0.384 4.700; H -0.315 0.620 3.169; O -0.331 -4.991 0.166; H -1.068 -4.371 -0.089; H -0.245 -5.602 -0.582; O -1.478 3.398 -1.251; H -1.309 2.433 -1.055; H -0.800 3.652 -1.921; O 2.584 0.148 3.017; H 3.134 0.920 2.811; H 1.777 0.513 3.458; O -1.823 2.980 3.549; H -1.084 2.434 3.891; H -2.450 2.304 3.226; O -0.381 3.728 1.287; H -0.978 3.501 2.039; H -0.944 3.810 0.487; O 0.423 3.831 -3.199; H 1.179 3.315 -2.828; H 0.776 4.702 -3.433"}], "run_times": ["a search by a learned potential (OrbMol-v2, with a cheap continuum), with single points by B3LYP-D4 in C-PCM water in PySCF, 2 runs (3 to 22 atoms): 18 to 154 s each on 8 vCPUs (AMD EPYC).", "relaxation of the likeliest forms by B3LYP-D4 in C-PCM water, in PySCF, 2 runs (18 to 19 atoms): 181 to 375 s each on 8 vCPUs (AMD EPYC).", "a search by a learned potential (OrbMol-v2, with a cheap continuum), with single points and forces by B3LYP-D4 in C-PCM water in PySCF (22 atoms): 209 s on 8 vCPUs (AMD EPYC).", "relaxation of the likeliest forms by B3LYP-D4 in C-PCM water, in PySCF (3 atoms): 17 s on 4 vCPUs (AMD EPYC).", "vibrations by B3LYP-D4 in C-PCM water, in PySCF (3 atoms): 5 s on 4 vCPUs (AMD EPYC).", "def2-TZVPD single points in PySCF, in four functionals in SMD water, and in ωB97M-V also in C-PCM and a vacuum, 7 runs (3 to 19 atoms): 11 to 808 s each on 4 vCPUs (AMD EPYC).", "vibrations by B3LYP-D4 in C-PCM water, in PySCF, 3 runs (18 to 28 atoms): 273 to 1,289 s each on 16 vCPUs (AMD EPYC).", "a search of outer waters by a learned potential (OrbMol-v2, with a cheap continuum), 7 runs (54 to 64 atoms): 811 to 1,425 s each on 32 vCPUs (AMD EPYC, Intel Xeon).", "relaxation with outer waters by B3LYP-D4 in C-PCM water, in PySCF, 6 runs (54 to 55 atoms): 632 to 1,426 s each on 16 vCPUs (AMD EPYC).", "vibrations with outer waters by B3LYP-D4 in C-PCM water, in PySCF, 16 runs (54 to 64 atoms): 1,519 to 4,425 s each on 32 vCPUs (AMD EPYC, Intel Xeon).", "def2-TZVPD single points in PySCF, in three functionals in SMD water, 3 runs (55 atoms): 827 to 2,255 s each on 16 vCPUs (AMD EPYC).", "a search by a learned potential (OrbMol-v2, with a cheap continuum), with single points by B3LYP-D4 in C-PCM water in PySCF, 2 runs (18 to 34 atoms): 146 to 1,161 s each on 16 vCPUs (AMD EPYC, Intel Xeon).", "def2-TZVPD single points in PySCF, in three functionals in SMD water, 4 runs (54 to 64 atoms): 712 to 1,347 s each on 32 vCPUs (AMD EPYC).", "relaxation of the likeliest forms by B3LYP-D4 in C-PCM water, in PySCF, 3 runs (28 to 31 atoms): 196 to 1,007 s each on 16 vCPUs (AMD EPYC, Intel Xeon).", "a search by a learned potential (OrbMol-v2, with a cheap continuum), with single points and forces by B3LYP-D4 in C-PCM water in PySCF, 2 runs (34 atoms): 848 to 1,133 s each on 16 vCPUs (AMD EPYC, Intel Xeon).", "def2-TZVPD single points in PySCF, in four functionals in SMD water, and in ωB97M-V also in C-PCM and a vacuum, 6 runs (28 to 31 atoms): 761 to 1,354 s each on 8 vCPUs (AMD EPYC, Intel Xeon).", "relaxation with outer waters by B3LYP-D4 in C-PCM water, in PySCF (64 atoms): 1,018 s on 32 vCPUs (Intel Xeon)."]}